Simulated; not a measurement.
{"material": "amorphous SiO₂/largely crystalline HfO₂ with an oxide layer of 50% P and 50% Y", "family": "dipole layers between amorphous silica and largely crystalline hafnia", "design": {"dopant": "P", "codopant": "Y", "share": 50}, "added_cations_1e14_per_cm2": {"P": 3.63, "Y": 3.63}, "method": "Learned potentials made this structure. NEP89 quenched the two films, and PET-MAD relaxed them, and then, with every mass set to 25 u, melted the middle of the stack at 5000 K, held it at 3200 K for 4.5 ps, cooled it to 1400 K in 9 ps and then to 100 K, and relaxed it. r²SCAN at 500 eV (PAW, Γ point, dipole correction) then relaxed it for up to 12 steps, towards 0.12 eV/Å. Atoms tagged 0 stayed where the potentials put them, and those tagged 2 moved as one body. A threshold shift is the vacuum step of a blank, which is the same stack with a layer of HfO₂, less this stack's. In trials with P alone, no chain of bonds joined the silica to the hafnia in 3 of 16 cells. The shift of such a cell is that of two separate faces with the oxide between them, and not of a bonded gate stack.", "check_against_measurements": "This method missed its check: for six elements, differences between mean shifts were 0.32 V off, where 0.25 was allowed and predicting no change gives 0.44. That supports a large change's direction, and not its size. The other quantities are unchecked. No measured shift was compared for P. Measured with Y alone, in other stacks: −0.14 V for 0.1 nm of its oxide, and −0.22 V for 0.7 nm (Zheng et al., IEEE Transactions on Electron Devices, 2022).", "limits": "There is no silicon channel, gate metal or fixed charge, and the layer was put at the interface by hand. The potentials have no explicit long-range electrostatics. PET-MAD's energies favour large dipoles more than r²SCAN's do, so it probably exaggerates differences between layers. The slab's free faces can set its gap.", "note": "This is one small glass. Its step scatters by about 0.8 V from glass to glass, so only the mean of many is a prediction. A state's shares are as the DFT code divides it among the atoms, and another division would give other shares.", "caution": "Some of these results are doubtful; see the notes after them.", "zero_of_the_shifts": "The blank only adds HfO₂ to HfO₂, which should shift nothing, yet its vacuum step lies 0.26 ± 0.05 V from that of the stack with no layer, for an unknown cause. So the zero of these shifts is unsure by about that much, and those from the blank were mostly more negative than the measured ones.", "threshold_shift_of_all_cells_V": {"mean": -0.352, "standard_error": 0.103, "cells": 126, "mean_from_the_stack_with_no_layer": -0.091}, "r2SCAN": {"vacuum_step_hafnia_less_silica_eV": -1.163, "slab_gap_eV": 4.149, "highest_filled_state_shares": {"O": 0.95, "Si": 0.0, "Hf": 0.04, "Y": 0.01, "P": 0.0}, "lowest_empty_state_shares": {"O": 0.39, "Si": 0.0, "Hf": 0.61, "Y": 0.0, "P": 0.0}, "threshold_shift_V": 0.415, "largest_force_left_eV_per_angstrom": 2.387, "dopants": {"P": {"effective_coordination_number": 3.94, "oxygen_bond_angstrom": 1.546, "share_of_its_oxygens_on_Si": 0.06, "share_of_its_oxygens_on_Hf": 0.5}, "Y": {"effective_coordination_number": 5.16, "oxygen_bond_angstrom": 2.251, "share_of_its_oxygens_on_Si": 0.14, "share_of_its_oxygens_on_Hf": 0.57}}, "Si_O_Si_bridges": 47, "oxygens_on_one_Si": 2, "O_O_bonds": 0}, "structure_from_the_learned_potentials": {"cell_angstrom": [10.5, 10.5, 30.0], "elements": "O Si Si O Si Si O O O O O O O O Si Si O Si O O Si O Si O O O O O O O O O Si Si Si Si O Si O O O O O O O O O Si Si Si O O Si O Si Si Si O O Si O Si O O O O O O O O Si O O O O Hf O Hf Hf O O Hf O O Hf O O O O O O O O O Hf O O O O Hf Hf O Hf Hf Hf O O Hf O Hf O O Hf Hf Hf O Hf O Hf Hf O Hf O O O O O O O O O O O O Hf O O Hf O O Hf Hf O O Y P O O Y Y O O O O O O P P P Y O O O O O O O O", "tags": "001111010100100111101010100001111000001110011111100001000101111000001001212112212111211222221112121212211222212222211212111111122121111222211212111111111111111111111111", "positions_angstrom": [[3.792, 8.636, 7.802], [7.759, 6.128, 6.069], [9.744, 1.072, 9.526], [5.121, 9.7, 12.267], [10.458, 8.738, 9.014], [1.243, 8.777, 11.786], [2.529, 9.743, 5.872], [4.064, 5.23, 9.998], [0.84, 8.974, 7.676], [9.657, 7.344, 9.128], [9.82, 1.981, 8.204], [0.315, 0.647, 6.184], [1.012, 8.83, 10.208], [5.934, 2.507, 5.778], [5.158, 8.145, 8.543], [5.796, 0.631, 11.957], [7.968, 3.482, 12.05], [3.212, 1.064, 9.233], [4.66, 1.731, 12.293], [5.305, 6.587, 8.161], [0.711, 1.208, 12.113], [7.894, 6.068, 7.68], [4.624, 5.304, 11.522], [7.062, 10.428, 5.732], [6.47, 3.128, 9.815], [6.581, 5.103, 5.62], [7.075, 1.338, 7.93], [5.059, 8.904, 5.495], [7.426, 7.683, 5.66], [4.94, 8.254, 10.134], [2.818, 8.438, 11.956], [6.146, 0.609, 10.379], [7.343, 4.195, 10.694], [0.003, 4.905, 6.207], [1.467, 10.311, 6.957], [2.9, 5.617, 6.002], [6.392, 8.9, 7.8], [5.436, 4.038, 6.086], [3.733, 4.048, 12.218], [4.316, 6.404, 12.605], [8.552, 1.541, 10.506], [0.161, 3.307, 6.054], [8.515, 2.015, 5.881], [6.257, 5.179, 11.4], [0.924, 10.172, 12.529], [0.553, 1.268, 10.484], [3.051, 2.377, 10.202], [8.393, 1.914, 12.075], [6.091, 1.669, 9.154], [7.073, 1.446, 6.312], [10.377, 5.223, 7.806], [4.625, 1.343, 8.51], [3.629, 8.592, 6.166], [8.534, 4.962, 9.885], [6.535, 8.962, 6.161], [9.963, 1.967, 6.584], [4.356, 5.309, 8.425], [1.982, 2.101, 12.569], [9.2, 5.596, 5.486], [3.341, 2.529, 11.792], [3.351, 10.329, 10.287], [4.054, 9.138, 11.171], [9.47, 10.023, 9.144], [1.372, 5.433, 5.534], [4.016, 4.548, 5.414], [2.956, 5.472, 7.627], [5.168, 4.098, 7.701], [2.117, 0.875, 8.031], [9.819, 1.714, 12.804], [3.246, 7.139, 5.594], [9.157, 5.873, 8.659], [7.175, 1.041, 12.75], [4.341, 7.519, 24.586], [2.648, 3.768, 19.163], [0.844, 10.333, 24.541], [7.988, 8.273, 19.0], [4.262, 9.126, 20.955], [0.843, 3.714, 23.051], [4.344, 8.965, 23.064], [4.722, 8.322, 17.154], [6.095, 5.128, 22.569], [1.11, 7.807, 18.214], [5.522, 5.848, 18.554], [1.728, 8.987, 16.778], [4.342, 3.713, 23.053], [6.079, 8.488, 19.509], [2.496, 1.172, 18.542], [6.095, 10.378, 22.579], [0.842, 5.079, 24.526], [7.841, 10.333, 24.54], [7.845, 5.08, 24.526], [2.593, 5.127, 22.57], [7.957, 9.475, 20.888], [9.942, 8.933, 18.926], [2.557, 10.469, 20.499], [7.84, 2.275, 24.582], [2.718, 9.026, 19.052], [7.84, 7.52, 24.584], [4.235, 1.13, 20.776], [6.092, 6.375, 24.156], [4.284, 7.653, 19.273], [4.341, 2.273, 24.584], [0.843, 8.967, 23.066], [2.361, 5.363, 20.349], [5.893, 10.372, 20.303], [2.594, 2.598, 22.768], [9.593, 7.852, 22.774], [7.843, 8.966, 23.064], [9.592, 10.379, 22.584], [6.085, 5.219, 20.45], [6.092, 7.852, 22.773], [2.592, 10.38, 22.581], [9.592, 6.374, 24.156], [9.591, 1.132, 24.165], [2.592, 6.375, 24.156], [0.928, 9.178, 21.026], [9.514, 5.288, 20.499], [0.843, 2.275, 24.58], [9.876, 10.322, 20.506], [6.092, 1.128, 24.163], [3.884, 0.832, 15.788], [3.304, 10.201, 17.217], [6.125, 3.922, 15.274], [4.752, 3.762, 20.713], [0.639, 6.48, 20.134], [7.792, 4.14, 20.939], [9.506, 4.434, 18.633], [9.592, 2.6, 22.77], [4.347, 10.331, 24.538], [6.206, 9.461, 15.485], [4.344, 5.079, 24.526], [0.933, 6.692, 14.486], [0.954, 5.283, 12.5], [0.882, 1.162, 20.547], [5.086, 4.977, 16.701], [9.593, 5.127, 22.568], [6.091, 2.6, 22.769], [7.841, 3.714, 23.051], [2.593, 7.853, 22.774], [2.676, 6.511, 18.628], [4.192, 2.407, 19.195], [2.592, 1.13, 24.163], [0.708, 4.0, 20.877], [0.843, 7.519, 24.585], [5.791, 1.672, 16.055], [0.155, 6.372, 13.211], [4.935, 0.426, 18.403], [7.984, 6.567, 20.05], [2.755, 5.57, 13.907], [7.524, 5.408, 14.564], [0.509, 3.875, 16.855], [5.011, 3.137, 17.533], [9.171, 6.082, 13.379], [4.237, 6.335, 20.771], [7.327, 7.935, 17.16], [9.243, 1.474, 19.212], [7.794, 1.344, 18.646], [6.058, 8.215, 16.296], [9.959, 4.912, 17.182], [0.749, 2.697, 18.91], [10.457, 6.369, 17.342], [7.544, 10.326, 18.535], [5.971, 6.795, 15.556], [6.783, 1.778, 19.745], [0.183, 7.694, 12.332], [3.435, 5.175, 15.845], [8.751, 4.956, 16.246], [7.638, 2.011, 17.309]]}, "structure_after_r2SCAN": {"cell_angstrom": [10.5, 10.5, 30.0], "elements": "O Si Si O Si Si O O O O O O O O Si Si O Si O O Si O Si O O O O O O O O O Si Si Si Si O Si O O O O O O O O O Si Si Si O O Si O Si Si Si O O Si O Si O O O O O O O O Si O O O O Hf O Hf Hf O O Hf O O Hf O O O O O O O O O Hf O O O O Hf Hf O Hf Hf Hf O O Hf O Hf O O Hf Hf Hf O Hf O Hf Hf O Hf O O O O O O O O O O O O Hf O O Hf O O Hf Hf O O Y P O O Y Y O O O O O O P P P Y O O O O O O O O", "tags": "001111010100100111101010100001111000001110011111100001000101111000001001212112212111211222221112121212211222212222211212111111122121111222211212111111111111111111111111", "positions_angstrom": [[3.792, 8.636, 7.802], [7.759, 6.128, 6.069], [9.76, 1.056, 9.514], [5.127, 9.666, 12.246], [10.474, 8.721, 9.024], [1.251, 8.79, 11.818], [2.529, 9.743, 5.872], [4.061, 5.243, 9.989], [0.84, 8.974, 7.676], [9.648, 7.344, 9.129], [9.82, 1.981, 8.204], [0.315, 0.647, 6.184], [1.004, 8.815, 10.236], [5.934, 2.507, 5.778], [5.158, 8.145, 8.543], [5.764, 0.59, 11.917], [7.935, 3.391, 11.994], [3.213, 1.063, 9.246], [4.662, 1.697, 12.261], [5.305, 6.587, 8.161], [0.738, 1.25, 12.11], [7.894, 6.068, 7.68], [4.674, 5.336, 11.505], [7.062, 10.428, 5.732], [6.487, 3.105, 9.786], [6.581, 5.103, 5.62], [7.075, 1.338, 7.93], [5.059, 8.904, 5.495], [7.426, 7.683, 5.66], [4.933, 8.255, 10.121], [2.819, 8.449, 11.995], [6.16, 0.593, 10.361], [7.348, 4.193, 10.638], [0.003, 4.905, 6.207], [1.467, 10.311, 6.957], [2.9, 5.617, 6.002], [6.392, 8.9, 7.8], [5.436, 4.038, 6.086], [3.896, 4.051, 12.206], [4.457, 6.502, 12.537], [8.532, 1.455, 10.479], [0.161, 3.307, 6.054], [8.515, 2.015, 5.881], [6.303, 5.21, 11.272], [0.933, 10.212, 12.518], [0.545, 1.292, 10.484], [3.065, 2.38, 10.204], [8.376, 1.819, 12.029], [6.085, 1.66, 9.144], [7.073, 1.446, 6.312], [10.377, 5.223, 7.806], [4.625, 1.343, 8.51], [3.629, 8.592, 6.166], [8.583, 4.896, 9.847], [6.535, 8.962, 6.161], [9.963, 1.967, 6.584], [4.356, 5.309, 8.425], [2.007, 2.142, 12.548], [9.2, 5.596, 5.486], [3.384, 2.589, 11.791], [3.349, 10.315, 10.284], [4.042, 9.107, 11.172], [9.496, 10.013, 9.125], [1.372, 5.433, 5.534], [4.016, 4.548, 5.414], [2.956, 5.472, 7.627], [5.168, 4.098, 7.701], [2.117, 0.875, 8.031], [9.805, 1.736, 12.787], [3.246, 7.139, 5.594], [9.157, 5.873, 8.659], [7.186, 0.908, 12.744], [5.432, 6.257, 23.889], [3.725, 2.49, 18.516], [1.934, 9.071, 23.844], [9.072, 6.998, 18.251], [5.328, 7.879, 20.253], [1.934, 2.451, 22.354], [5.434, 7.703, 22.367], [5.832, 7.173, 16.565], [7.186, 3.866, 21.873], [2.233, 6.476, 17.562], [6.564, 4.628, 17.865], [3.093, 7.375, 15.945], [5.433, 2.45, 22.356], [7.196, 7.199, 18.879], [3.584, -0.106, 17.859], [7.186, 9.116, 21.883], [1.933, 3.817, 23.829], [8.931, 9.07, 23.844], [8.936, 3.818, 23.829], [3.684, 3.865, 21.873], [9.062, 8.22, 20.163], [11.039, 7.633, 18.186], [3.64, 9.221, 19.802], [8.931, 1.013, 23.885], [3.735, 7.77, 18.345], [8.931, 6.258, 23.888], [5.311, -0.104, 20.124], [7.183, 5.113, 23.459], [5.372, 6.426, 18.646], [5.432, 1.011, 23.887], [1.934, 7.705, 22.37], [3.469, 4.082, 19.693], [6.983, 9.107, 19.634], [3.684, 1.336, 22.072], [10.684, 6.59, 22.078], [8.934, 7.704, 22.368], [10.682, 9.117, 21.888], [7.181, 3.985, 19.757], [7.183, 6.59, 22.076], [3.683, 9.117, 21.885], [10.683, 5.112, 23.459], [10.682, -0.131, 23.468], [3.683, 5.112, 23.459], [2.014, 7.904, 20.324], [10.612, 4.005, 19.8], [1.934, 1.013, 23.884], [10.964, 9.028, 19.8], [7.183, -0.134, 23.466], [5.033, -0.367, 15.175], [4.485, 8.938, 16.544], [7.052, 2.934, 14.704], [5.862, 2.517, 19.987], [1.74, 5.207, 19.43], [8.885, 2.888, 20.242], [10.658, 3.109, 17.947], [10.682, 1.338, 22.074], [5.438, 9.069, 23.841], [7.278, 8.184, 14.756], [5.434, 3.816, 23.83], [0.803, 6.311, 14.403], [1.683, 5.587, 12.172], [1.948, -0.112, 19.869], [5.867, 3.879, 16.056], [10.684, 3.865, 21.872], [7.182, 1.337, 22.073], [8.932, 2.452, 22.355], [3.684, 6.591, 22.077], [3.813, 5.23, 18.012], [5.269, 1.147, 18.514], [3.683, -0.132, 23.467], [1.802, 2.737, 20.199], [1.934, 6.257, 23.888], [6.862, 0.721, 15.238], [0.454, 6.192, 12.909], [5.97, -0.904, 17.817], [9.109, 5.287, 19.286], [3.106, 5.906, 14.136], [8.536, 4.438, 14.168], [1.622, 2.425, 16.154], [5.93, 1.951, 16.811], [9.583, 5.502, 12.653], [5.356, 5.091, 20.135], [8.388, 6.611, 16.413], [10.316, 0.133, 18.427], [8.857, 0.036, 17.883], [7.091, 7.002, 15.621], [11.141, 3.519, 16.492], [1.839, 1.386, 18.235], [11.79, 4.917, 16.658], [8.585, 9.027, 17.757], [6.814, 5.607, 14.936], [7.867, 0.487, 18.998], [0.235, 7.74, 12.46], [4.217, 4.412, 15.292], [9.956, 3.645, 15.556], [8.66, 0.734, 16.567]]}, "notes_on_the_results": {"known_limit": "The melt's height was fixed by an assumed volume for each oxide, mostly near its crystal's, so the added thickness largely repeats that input, and says little about which volumes suit a glass. Also, the blank's own HfO₂ opens about two Si–O–Si bridges a cell, and leaves about four more oxygens on one Si, so a gain in bridges against the blank needn't mean that a layer makes any. "}, "run_times": ["melt and quench of 2 cells with the learned potential PET-MAD, 64 runs (168 atoms): 2,067 to 4,628 s each on 4 vCPUs (AMD EPYC, Intel Xeon).", "r²SCAN relaxation, 128 runs (168 atoms): 126 to 1,154 s each on 16 vCPUs (AMD EPYC, Intel Xeon).", "HSE06 single point, 4 runs (168 atoms): 426 to 1,003 s each on 16 vCPUs (AMD EPYC, Intel Xeon)."]}